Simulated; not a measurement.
{"property": "formation energy and charge levels of a defect in a 2D semiconductor or insulator", "host": "monolayer MoS₂ (2H)", "formula": "MoS2", "defect": "W on a site of Mo beside a vacancy on a site of S", "symbol": "W_Mo–v_S", "series": ["Atoms on a site of Mo, beside a vacancy on a site of S, in monolayer MoS₂, with what is put in changing", "Monolayers with W on the site of a cation beside a vacancy on the site of an anion, with the host changing"], "method": "Plane-wave PAW DFT in our DFT code, on a free-standing monolayer that repeats only in its plane, with no symmetry and no vibrations. r²SCAN+rVV10 made 62 rough relaxations in a cell of 48 sites at one k-point, from different sites, remade bonds, random moves and net spins, and from the lowest neutral shapes among 120 relaxations in the learned potential PET-MAD and in another. r²SCAN+rVV10 relaxed the lowest few at each charge in the main cell of 108 sites at Γ, and HSE06, which has no dispersion here, relaxed the lowest few of those, and each charge's shape at the next. r²SCAN+rVV10 also tried HSE06's lowest. rev-vdW-DF2 relaxed only r²SCAN+rVV10's lowest, or failing that HSE06's. Each of these three functionals has its own lattice, which is held. Forces were brought under 0.025 eV/Å. The charges from −2 to +2 were tried. The screened hybrid is a single point on HSE06's structure. It is r²SCAN with a share of exact exchange that follows the sheet's calculated screening, from 6% at short range to 100% at long range. Spin–orbit coupling is only in the values that name it, which are single points with any moment along the normal. Each listed charge's lowest state in the main cell was tested by our DFT code's search for lower electronic states. A charged cell is corrected to a lone defect by our own form of the dielectric-slab correction (after Komsa and others, Phys. Rev. X 4, 031044), with r²SCAN+rVV10's static polarisabilities and the far atoms' potentials.", "lab_check_and_known_error": "This kind missed its lab check for levels, sites and ionisation energies, and passed it for the type of doping. The levels were measured by tunnelling in Mo and W dichalcogenides on substrates, while these sheets are free, and are themselves uncertain by 0.1 to 0.35 eV. With spin–orbit shifts added, HSE06's one-electron levels missed 21 measured depths by 0.30 eV on average (14% of the gap, against a mark of 10%), mostly by being shallower, and ordered 87% of clearly different pairs rightly. Its charge transition levels missed 12 by 0.29 eV (15%), the screened hybrid's by 0.27 (14%), and both ordered only 55% rightly. HSE06 had the measured type of doping in 24 of 26 cases, and the site, shape or spin in 10 of 14, some of them measured on thicker crystals, and two hosts' ionisation energies missed by 3% on average. Before doubtful measurements were set aside those were 25 of 29, 10 of 15 and, for three hosts, 6%. No formation energy was checked against a measurement. In r²SCAN+rVV10, and mostly in Mo and W dichalcogenides, a cell about twice as large moved formation energies and levels by 0.02 eV on average (under 1% of the mean energy or gap), though a shallow carrier's can move by 0.2. In that functional VASP repeated 49 formation energies to 0.02 eV on average (0.7% of their mean size), and 99 levels to under 0.01 eV (0.3% of the gap). In 59 cases from across this kind, a search with three times the starts found an HSE06 state that was over 0.1 eV lower (4% of a typical gap) at 10 of 195 charges, by up to 0.85 eV, though at none in a Mo or W dichalcogenide.", "definitions": "A defect counts as named while its guests stay near their sites and no other atom leaves its own by most of a bond. Other defects of the same atoms, such as swaps, weren't searched in full. Charge transition levels are thermodynamic, between the lowest shapes and spins found at each charge, and include the weakly screened energy of charging a sheet in vacuum. Of the band gaps, only the screened hybrid's and G₀W₀'s have that energy too, so a level just beyond another method's edge (a negative depth) can be inside a free sheet's gap. The screened hybrid's depths can be a few tenths of an eV too large, as its gap is mostly wider than G₀W₀'s and lacks spin–orbit coupling. A substrate or a dielectric would narrow the gap, and make donors and acceptors shallower. A carrier spreads over the cell if its mean weight on the outer half of the atoms is over 60% of that on all. A charge that is only such a carrier isn't counted, and a method that doesn't hold a charge has no value for its levels. A defect that is positive at mid-gap acts as a donor, and one that is negative as an acceptor, while a neutral one may still be a deep trap. There two charges are given where a level lies within 0.1 eV, and a neutral defect's spread carrier counts as given up. The screening length is 2π times the in-plane polarisability. One-electron levels are Kohn–Sham eigenvalues above that method's valence band, aligned by the far atoms with no charge correction. They're among the ten bands on either side of the last filled one, less those that spread over the cell. Without spin or spin–orbit coupling each holds two electrons. HSE06's solid reservoirs have r²SCAN+rVV10's cells, which are scaled to its own minimum unless they hold layers, chains or molecules. In a limit that is rich in one of the host's elements, the monolayer sets the other's, and no further compound is considered. A method in which the monolayer is unstable against its elements has no such limits. Heights count from the bent sheet, and nearest atoms are in Å from the defect's middle, with z along the normal. Moments are Hirshfeld's. A small v is a vacancy.", "notes": ["At the charge +2, r²SCAN+rVV10 didn't hold a further hole at the defect.", "In r²SCAN+rVV10 the level to the charge -2 lies well inside the conduction band, and isn't listed.", "In the screened hybrid the charge +1 is stable over less than 0.15 eV, which is within the method's error."], "host_values": {"lattice_constants_Å": {"HSE06": [3.15], "r²SCAN+rVV10": [3.172], "rev-vdW-DF2": [3.17]}, "bonds_in_HSE06_Å": {"Mo–S": [2.39]}, "band_gap_eV": {"HSE06": 2.22, "screened hybrid": 2.75, "r²SCAN+rVV10": 1.77, "rev-vdW-DF2": 1.73, "r²SCAN+rVV10 with spin–orbit coupling": 1.73, "G₀W₀ from r²SCAN, on HSE06's structure": 2.49}, "valence_band_from_the_vacuum_eV": {"HSE06": -6.38, "screened hybrid": -6.66, "r²SCAN+rVV10": -6.16, "rev-vdW-DF2": -6.16, "r²SCAN+rVV10 with spin–orbit coupling": -6.12}, "static_screening_length_in_r²SCAN+rVV10_Å": 42.2, "formation_energy_eV_per_formula_unit": {"HSE06": -2.92, "r²SCAN+rVV10": -2.78, "rev-vdW-DF2": -2.68}}, "formation_energy_when_neutral_eV": {"from bcc W, bcc Mo and α-S": {"HSE06": 3.08, "r²SCAN+rVV10": 3.19, "rev-vdW-DF2": 3.01}, "on the two limits": "They are lower bounds, since a guest's own compounds with the host's elements may form first, which can raise them by several eV.", "Mo-rich, with W from bcc W": {"HSE06": 1.62, "r²SCAN+rVV10": 1.8, "rev-vdW-DF2": 1.67}, "S-rich, with W from bcc W": {"HSE06": 0.16, "r²SCAN+rVV10": 0.42, "rev-vdW-DF2": 0.34}}, "energy_to_part_it_into_its_two_neutral_defects_eV": {"HSE06": -0.02, "r²SCAN+rVV10": -0.02, "rev-vdW-DF2": -0.01}, "charge_with_the_Fermi_level_at_mid_gap": {"HSE06": "0", "screened hybrid": "0", "r²SCAN+rVV10": "0", "rev-vdW-DF2": "0"}, "charges_stable_within_the_gap": {"HSE06": [0, -1], "screened hybrid": [1, 0, -1]}, "charge_transition_levels": [{"transition": "(+1/0)", "from_the_vacuum_eV": {"HSE06": -6.57, "screened hybrid": -6.57}, "above_the_valence_band_eV": {"HSE06": -0.2, "screened hybrid": 0.09}, "below_the_conduction_band_eV": {"HSE06": 2.42, "screened hybrid": 2.66}}, {"transition": "(0/-1)", "from_the_vacuum_eV": {"HSE06": -4.59, "screened hybrid": -4.57, "r²SCAN+rVV10": -4.58, "rev-vdW-DF2": -4.54, "r²SCAN+rVV10 with spin–orbit coupling": -4.58}, "above_the_valence_band_eV": {"HSE06": 1.79, "screened hybrid": 2.09, "r²SCAN+rVV10": 1.58, "rev-vdW-DF2": 1.62, "r²SCAN+rVV10 with spin–orbit coupling": 1.55}, "below_the_conduction_band_eV": {"HSE06": 0.44, "screened hybrid": 0.66, "r²SCAN+rVV10": 0.18, "rev-vdW-DF2": 0.1, "r²SCAN+rVV10 with spin–orbit coupling": 0.18}}], "agreement_of_the_methods": "HSE06, r²SCAN+rVV10 and rev-vdW-DF2 agree on the sign of the formation energy from the elements, and span 0.18 eV, or 6% of the largest. HSE06, screened hybrid, r²SCAN+rVV10 and rev-vdW-DF2 agree on its charge at mid-gap. From the vacuum, the 2 functionals' (+1/0) levels span 0.00 eV, or 0% of HSE06's gap. From the vacuum, the 4 functionals' (0/-1) levels span 0.05 eV, or 2% of HSE06's gap.", "states": [{"charge": 1, "method": "HSE06", "net_spin_μB": 1, "structure": "One W lies 0.07 Å along the normal from a site of Mo, with 5 S at 2.36 Å and 6 Mo at 3.12 (×2) and 3.15 (×4) Å. A site of S is empty, and around it Mo–Mo is 3.14 Å, against 3.15 Å in the perfect sheet. The two sites are 2.39 Å apart.", "largest_moments_μB": ["W 0.20", "Mo 0.20", "Mo 0.20", "Mo 0.05", "Mo 0.05"], "Bader_charges_e": ["W +1.34"], "one_electron_levels_in_the_gap_eV": {"HSE06": ["1.44: up, empty, 66% on Mo, 29% on S, 5% on W", "1.56: up, empty, 39% on Mo, 31% on S, 30% on W", "0.41: down, empty, 52% on Mo, 32% on S, 16% on W", "1.78: down, empty, 66% on Mo, 29% on S, 5% on W", "1.87: down, empty, 43% on Mo, 31% on S, 26% on W"]}, "charge_correction_eV": 0.76, "nearest_atoms": ["W 0.00 -0.91 -0.11", "S -1.53 -1.76 1.49", "S 1.53 -1.76 1.49", "S 0.00 0.92 -1.60", "S 1.56 -1.84 -1.62", "S -1.56 -1.84 -1.62", "Mo -1.57 1.81 -0.07", "Mo 1.57 1.81 -0.07", "S -1.55 3.58 1.51", "S 1.55 3.58 1.51", "S 3.10 0.91 1.50", "S -3.10 0.91 1.50", "Mo 3.12 -0.88 -0.05", "Mo -3.12 -0.88 -0.05", "Mo 1.57 -3.63 -0.02", "Mo -1.57 -3.63 -0.02"]}, {"charge": 0, "method": "HSE06", "net_spin_μB": 0, "structure": "One W lies 0.06 Å along the normal and 0.07 Å sideways from a site of Mo, with 5 S at 2.37 (×3) and 2.38 (×2) Å and 6 Mo at 3.03 (×2), 3.12 (×2) and 3.19 (×2) Å. A site of S is empty, and around it Mo–Mo is 3.04 Å, against 3.15 Å in the perfect sheet. The two sites are 2.38 Å apart.", "Bader_charges_e": ["W +1.30"], "one_electron_levels_in_the_gap_eV": {"HSE06": ["1.86: empty, 66% on Mo, 29% on S, 6% on W", "1.98: empty, 43% on Mo, 31% on S, 26% on W"], "r²SCAN+rVV10 with spin–orbit coupling": ["1.31 (×2): empty", "1.47 (×2): empty"]}, "nearest_atoms": ["W 0.00 -0.87 -0.12", "S 1.52 -1.76 1.48", "S -1.53 -1.76 1.48", "S 0.00 0.88 -1.70", "S 1.55 -1.86 -1.62", "S -1.55 -1.86 -1.63", "Mo 1.52 1.75 -0.11", "Mo -1.52 1.75 -0.11", "S -1.52 3.52 1.48", "S 1.52 3.52 1.48", "S 3.06 0.87 1.48", "S -3.06 0.87 1.48", "Mo -3.12 -0.92 -0.07", "Mo 3.12 -0.92 -0.07", "Mo 1.56 -3.65 -0.03", "Mo -1.56 -3.66 -0.03"]}, {"charge": -1, "method": "HSE06", "net_spin_μB": 1, "structure": "One W lies 0.05 Å along the normal and 0.10 Å sideways from a site of Mo, with 5 S at 2.36 and 2.38 (×4) Å and 6 Mo at 3.02 (×2), 3.14 (×2) and 3.21 (×2) Å. A site of S is empty, and around it Mo–Mo is 3.17 Å, against 3.15 Å in the perfect sheet. The two sites are 2.39 Å apart.", "largest_moments_μB": ["Mo 0.55", "Mo 0.55", "W -0.14", "Mo -0.08"], "Bader_charges_e": ["W +1.28"], "one_electron_levels_in_the_gap_eV": {"HSE06": ["0.10: up, filled, 66% on Mo, 30% on S", "1.01: up, filled, 67% on Mo, 29% on S", "0.29: down, filled, 48% on Mo, 31% on S, 21% on W"], "r²SCAN+rVV10 with spin–orbit coupling": ["0.01: filled", "0.09: filled", "0.25: filled", "1.08: filled", "1.73: empty"]}, "charge_correction_eV": 0.76, "nearest_atoms": ["W 0.00 -0.86 -0.11", "S -1.53 -1.76 1.48", "S 1.53 -1.76 1.48", "S 0.00 0.88 -1.71", "S 1.55 -1.86 -1.62", "S -1.55 -1.86 -1.62", "Mo 1.58 1.71 -0.15", "Mo -1.58 1.71 -0.16", "S 1.54 3.48 1.46", "S -1.54 3.48 1.46", "S 3.08 0.85 1.48", "S -3.08 0.85 1.48", "Mo 1.56 -3.66 -0.02", "Mo -1.56 -3.66 -0.02", "Mo 3.14 -0.94 -0.07", "Mo -3.14 -0.94 -0.07"]}], "run_times": ["r²SCAN+rVV10 single point in our DFT code (48 atoms): 16 s on 4 vCPUs (AMD EPYC).", "r²SCAN+rVV10 rough relaxations of the search, up to eight in turn, in our DFT code, 14 runs (47 atoms): 55 to 1,148 s each on 4 vCPUs (AMD EPYC, Intel Xeon).", "relaxations with a learned potential, and not DFT (47 atoms): 8 s on one shared H100.", "relaxations with the learned potential PET-MAD, and not DFT (47 atoms): 58 s on 16 vCPUs (Intel Xeon).", "r²SCAN+rVV10 single point in our DFT code, 4 runs (107 to 108 atoms): 25 to 86 s each on 16 vCPUs (AMD EPYC).", "r²SCAN+rVV10 relaxation in our DFT code, 6 runs (107 atoms): 53 to 160 s each on 16 vCPUs (AMD EPYC).", "HSE06 single point in our DFT code (108 atoms): 13 s on one H200.", "HSE06 relaxation in our DFT code, 2 runs (107 atoms): 12 to 22 s each on one H200.", "HSE06 relaxation in our DFT code (107 atoms): 15 s on one H100.", "HSE06 search for a lower electronic state in our DFT code (107 atoms): 31 s on one H100.", "screened hybrid single point in our DFT code (108 atoms): 22 s on one H200.", "screened hybrid single point with a search for a lower electronic state in our DFT code (107 atoms): 78 s on one H100.", "rev-vdW-DF2 single point in our DFT code (108 atoms): 21 s on 16 vCPUs (AMD EPYC).", "rev-vdW-DF2 relaxation with a search for a lower electronic state in our DFT code, 3 runs (107 atoms): 76 to 305 s each on 16 vCPUs (AMD EPYC, Intel Xeon).", "HSE06 search for a lower electronic state in our DFT code, 2 runs (107 atoms): 32 to 34 s each on one H200.", "r²SCAN+rVV10 search for a lower electronic state in our DFT code, 2 runs (107 atoms): 209 to 319 s each on 16 vCPUs (AMD EPYC).", "screened hybrid single point with a search for a lower electronic state in our DFT code, 2 runs (107 atoms): 27 to 68 s each on one H200.", "r²SCAN+rVV10 spin–orbit single point in our DFT code (108 atoms): 10 s on one H200.", "r²SCAN+rVV10 spin–orbit single point with a search for a lower electronic state in our DFT code, 2 runs (107 atoms): 17 to 32 s each on one H200."]}